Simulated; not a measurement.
{"material": "amorphous Al₂Ca₂O₅ on Si", "family": "amorphous insulators on silicon, germanium and other cubic channels", "design": {"channel": "Si", "host": "Al", "guest": "Ca", "share": 0.5, "nitrogen": 0}, "what": "one periodic stack of amorphous Al₂Ca₂O₅ and Si(001), with two interfaces", "formula": "Al28Ca28O86Si88", "method": "A stack is periodic, with two abrupt interfaces on Si(001), and has no native oxide, interlayer, hydrogen or fixed charge. The insulator has just enough extra anions to take the electrons of the faces' cut bonds. The insulator was melted and quenched between the faces by the learned potential PET-MAD, with every mass set to 25 u, under restraints that keep the channel whole, its back bonds free of anions, the anions apart and the film unpolarised. Then r²SCAN relaxed it for up to about eight steps at one k-point, with the channel's inner planes held, and lined up the two sides by the potentials at their atoms. The insulator's edges are medians over 6 cells of the glass alone, which PET-MAD quenched and r²SCAN relaxed. They are from PBE0 with 1/ε∞ of exact exchange, in one snapshot of PET-MAD's zero-point and 300 K vibrations. The channel's edges are HSE06's at r²SCAN's lattice, with the valence edge raised as spin–orbit coupling raises r²SCAN's. The code is our DFT code, but for the channel's lattice and spin–orbit shift and the glass's ε∞, which are VASP's.", "check_against_measurements": {"summary": "This method failed its check, against internal photoemission from one group on 12 channels and photoemission from seven groups on silicon. Between channels, a change in the insulator's conduction edge over the channel's valence edge was 0.68 eV off (root mean square), where 0.5 was allowed and predicting no change gives 0.70. A change of insulator was 0.69 eV off for electrons, against 0.64, and 0.87 for holes, against 0.92. Without silica, both were about twice as far off as predicting no change. Against internal photoemission, the conduction edges of insulators other than silica lay 0.5 eV too low on silicon, on average, and 0.5 eV too high on germanium. Barriers for holes were 0.7 eV too high on average, and Al₂O₃'s and HfO₂'s on silicon 0.9 to 2.3 eV too high. Nine of the alloy channels weren't compared, SiGe among them. The channel's gap, which the barrier for electrons subtracts, is unchecked, as are the density, the permittivity and the bonds.", "properties": {}}, "caveats": ["The potential feels no long-range field, and it sets where the ions near the interface end up, and so the interface's dipole. Melting eight pairs again in r²SCAN moved their mean barriers by up to 0.7 eV, and the standard errors leave that out.", "A stack has a gap if r²SCAN gives it over 0.3 eV at its one k-point. The others are averaged in, and the mean is unsound if they are the majority.", "By our own rule, a cell is partly crystallised if its cations' strongest Bragg peak is over half a perfect crystal's. Glassy ones have 0.15 to 0.4 of it, and some lie between.", "The hybrid's gaps of these glasses can miss those of real films by about 2 eV either way. Silica's is 9.9 eV against a measured 8.9 (Afanas'ev and Stesmans, 2000)."], "against_photoemission": "This very pair wasn't compared. In the check's Al₂O₃ on Si, the insulator's conduction edge over the channel's valence edge is 1.37 eV below the median of 4 series of measurements (whose values span 0.6 eV), and the barrier for holes is 1.87 eV above the median of 6 series of measurements (whose values span 1.0 eV). In the check's Al₂Hf₂O₇ on Si, the insulator's conduction edge over the channel's valence edge is 0.76 eV below one group's measured value, and the barrier for holes is 1.77 eV above one group's measured value. In the check's AlLaO₃ on Si, the insulator's conduction edge over the channel's valence edge is within 0.1 eV of one group's measured value, and the barrier for holes is 0.36 eV above what follows from that group's gap of the insulator. This design may miss by another amount.", "this_stack": {"electron_barrier_ev": 2.101, "hole_barrier_ev": 3.132, "r2scan_gap_at_one_k_point_ev": 1.193}, "mean_of_all_stacks": {"electron_barrier_ev": 1.663, "hole_barrier_ev": 3.57, "percent_with_a_gap": 100.0}, "partly_crystallised": false, "strongest_bragg_peak_of_the_cations": 0.186, "mean_atom_of_the_channel_faces": {"bonds_to_insulator_anions": 2.0, "bonds_to_insulator_cations": 0.062, "bonds_along_the_face": 0.0, "share_with_under_four_bonds": 0.0}, "largest_force_left_ev_angstrom": 0.085, "quench_ps": 13.8, "structure_from_learned_potential": {"lattice_angstrom": [[10.88, 0.0, 0.0], [0.0, 10.88, 0.0], [0.0, 0.0, 32.906]], "sites_fractional": [["Si", 0.9806, 0.9794, 0.4112], ["Si", 0.2684, 0.2779, 0.411], ["Si", 0.0143, 0.5135, 0.4154], ["Si", 0.221, 0.7249, 0.4147], ["Si", 0.5153, 0.0223, 0.4112], ["Si", 0.732, 0.2181, 0.4165], ["Si", 0.4846, 0.4784, 0.4149], ["Si", 0.763, 0.7798, 0.4155], ["Si", 0.1234, 0.381, 0.3712], ["Si", 0.3741, 0.1308, 0.3709], ["Si", 0.1228, 0.8694, 0.3716], ["Si", 0.3723, 0.6211, 0.374], ["Si", 0.6274, 0.3691, 0.3748], ["Si", 0.8727, 0.1225, 0.3716], ["Si", 0.6244, 0.8794, 0.3711], ["Si", 0.8691, 0.626, 0.3758], ["Si", 0.9995, 0.2499, 0.3313], ["Si", 0.249, 0.9993, 0.3313], ["Si", 0.9954, 0.7458, 0.3311], ["Si", 0.2502, 0.5021, 0.33], ["Si", 0.5026, 0.2521, 0.3303], ["Si", 0.7501, 1.0, 0.3294], ["Si", 0.498, 0.7485, 0.332], ["Si", 0.7486, 0.4988, 0.3329], ["Si", 0.125, 0.125, 0.2893], ["Si", 0.375, 0.375, 0.2893], ["Si", 0.125, 0.625, 0.2893], ["Si", 0.375, 0.875, 0.2893], ["Si", 0.625, 0.125, 0.2893], ["Si", 0.875, 0.375, 0.2893], ["Si", 0.625, 0.625, 0.2893], ["Si", 0.875, 0.875, 0.2893], ["Si", 0.0, 0.0, 0.248], ["Si", 0.25, 0.25, 0.248], ["Si", 0.0, 0.5, 0.248], ["Si", 0.25, 0.75, 0.248], ["Si", 0.5, 0.0, 0.248], ["Si", 0.75, 0.25, 0.248], ["Si", 0.5, 0.5, 0.248], ["Si", 0.75, 0.75, 0.248], ["Si", 0.125, 0.375, 0.2066], ["Si", 0.375, 0.125, 0.2066], ["Si", 0.125, 0.875, 0.2066], ["Si", 0.375, 0.625, 0.2066], ["Si", 0.625, 0.375, 0.2066], ["Si", 0.875, 0.125, 0.2066], ["Si", 0.625, 0.875, 0.2066], ["Si", 0.875, 0.625, 0.2066], ["Si", 0.0, 0.25, 0.1653], ["Si", 0.25, 0.0, 0.1653], ["Si", 0.0, 0.75, 0.1653], ["Si", 0.25, 0.5, 0.1653], ["Si", 0.5, 0.25, 0.1653], ["Si", 0.75, 0.0, 0.1653], ["Si", 0.5, 0.75, 0.1653], ["Si", 0.75, 0.5, 0.1653], ["Si", 0.125, 0.125, 0.124], ["Si", 0.375, 0.375, 0.124], ["Si", 0.125, 0.625, 0.124], ["Si", 0.375, 0.875, 0.124], ["Si", 0.625, 0.125, 0.124], ["Si", 0.875, 0.375, 0.124], ["Si", 0.625, 0.625, 0.124], ["Si", 0.875, 0.875, 0.124], ["Si", 0.0005, 0.0001, 0.0824], ["Si", 0.2541, 0.2485, 0.0809], ["Si", 0.9999, 0.502, 0.0824], ["Si", 0.2499, 0.7515, 0.082], ["Si", 0.5003, 0.0027, 0.0798], ["Si", 0.7455, 0.2546, 0.085], ["Si", 0.4993, 0.5018, 0.0809], ["Si", 0.7478, 0.7528, 0.0808], ["Si", 0.1296, 0.3777, 0.0416], ["Si", 0.3817, 0.1347, 0.0353], ["Si", 0.1296, 0.8818, 0.0399], ["Si", 0.3755, 0.6279, 0.0392], ["Si", 0.6297, 0.3771, 0.0406], ["Si", 0.8677, 0.1288, 0.0457], ["Si", 0.6264, 0.8764, 0.0369], ["Si", 0.8835, 0.6372, 0.0402], ["Si", 0.9839, 0.2611, 0.0062], ["Si", 0.2743, 0.983, 0.997], ["Si", 0.0252, 0.7449, 0.9962], ["Si", 0.2264, 0.5258, 0.9992], ["Si", 0.5335, 0.2439, 0.993], ["Si", 0.737, 0.0285, 0.9996], ["Si", 0.4779, 0.7704, 0.9961], ["Si", 0.7826, 0.4835, 0.0043], ["Ca", 0.679, 0.9264, 0.6883], ["Ca", 0.9931, 0.905, 0.7703], ["O", 0.9474, 0.2549, 0.8439], ["O", 0.4657, 0.5137, 0.7018], ["Al", 0.5131, 0.6533, 0.7244], ["Ca", 0.9026, 0.9077, 0.5024], ["O", 0.9237, 0.5317, 0.7323], ["O", 0.0645, 0.3274, 0.6249], ["O", 0.6145, 0.9735, 0.8189], ["Al", 0.7098, 0.4906, 0.5705], ["O", 0.2357, 0.4801, 0.8677], ["Ca", 0.6603, 0.2541, 0.7131], ["O", 0.734, 0.4387, 0.6884], ["O", 0.5379, 0.0011, 0.7289], ["O", 0.0103, 0.4267, 0.9118], ["O", 0.9831, 0.1832, 0.7243], ["Ca", 0.3968, 0.5978, 0.8358], ["Al", 0.4498, 0.7981, 0.6382], ["Ca", 0.5958, 0.5522, 0.6513], ["O", 0.4034, 0.4941, 0.5395], ["O", 0.7582, 0.393, 0.5323], ["O", 0.5268, 0.9197, 0.6143], ["O", 0.4393, 0.1088, 0.8731], ["Al", 0.513, 0.7715, 0.9018], ["Al", 0.6137, 0.3244, 0.8061], ["O", 0.4509, 0.9605, 0.4495], ["Al", 0.5331, 0.0517, 0.7789], ["Ca", 0.712, 0.6056, 0.8255], ["O", 0.5471, 0.5439, 0.453], ["O", 0.1532, 0.3201, 0.5399], ["O", 0.5479, 0.2131, 0.773], ["O", 0.5883, 0.427, 0.6001], ["O", 0.7319, 0.3952, 0.7744], ["Ca", 0.9972, 0.241, 0.4797], ["Ca", 0.7478, 0.5534, 0.4863], ["Ca", 0.3072, 0.379, 0.7075], ["Ca", 0.335, 0.2738, 0.8524], ["O", 0.0899, 0.5582, 0.5779], ["O", 0.8757, 0.8778, 0.4271], ["Ca", 0.8988, 0.0255, 0.5897], ["Ca", 0.6111, 0.1432, 0.9077], ["Ca", 0.4828, 0.7559, 0.4659], ["Al", 0.1786, 0.4201, 0.914], ["Ca", 0.9158, 0.4574, 0.6516], ["Ca", 0.3972, 0.0623, 0.5789], ["O", 0.1193, 0.6184, 0.4292], ["O", 0.5473, 0.7512, 0.6808], ["O", 0.6569, 0.6288, 0.7506], ["O", 0.7599, 0.1199, 0.676], ["Al", 0.8549, 0.3963, 0.9325], ["O", 0.2207, 0.0205, 0.9523], ["O", 0.3828, 0.8275, 0.8731], ["Al", 0.8176, 0.1544, 0.8392], ["Ca", 0.9012, 0.6875, 0.9024], ["O", 0.2976, 0.8169, 0.6569], ["O", 0.898, 0.9253, 0.7064], ["O", 0.0316, 0.6376, 0.6603], ["Ca", 0.3403, 0.3027, 0.503], ["Ca", 0.6369, 0.8418, 0.5598], ["O", 0.8121, 0.2451, 0.9228], ["O", 0.2649, 0.7811, 0.4573], ["O", 0.2626, 0.476, 0.955], ["Ca", 0.9979, 0.3536, 0.7725], ["O", 0.797, 0.7782, 0.8495], ["O", 0.2216, 0.6218, 0.8014], ["O", 0.932, 0.6886, 0.5246], ["O", 0.8281, 0.5623, 0.5998], ["O", 0.8014, 0.4716, 0.8812], ["Al", 0.8861, 0.0998, 0.9239], ["Al", 0.4656, 0.964, 0.8533], ["O", 0.034, 0.072, 0.8972], ["O", 0.1865, 0.3047, 0.7543], ["O", 0.2057, 0.2243, 0.4517], ["O", 0.0199, 0.1836, 0.9652], ["Al", 0.9382, 0.4053, 0.8619], ["O", 0.0319, 0.0265, 0.4546], ["O", 0.0823, 0.6915, 0.8749], ["Al", 0.1408, 0.1437, 0.9317], ["O", 0.1041, 0.7533, 0.7367], ["O", 0.0091, 0.0711, 0.6479], ["O", 0.8921, 0.3766, 0.9888], ["O", 0.9449, 0.8193, 0.5979], ["O", 0.9993, 0.4958, 0.8241], ["Ca", 0.2462, 0.6128, 0.6403], ["O", 0.1875, 0.0248, 0.7498], ["Al", 0.2379, 0.6649, 0.7519], ["O", 0.9747, 0.4594, 0.4596], ["O", 0.1258, 0.9434, 0.8292], ["Ca", 0.0917, 0.5818, 0.5057], ["Al", 0.1461, 0.1709, 0.7292], ["Ca", 0.249, 0.9985, 0.4654], ["Al", 0.947, 0.6645, 0.5792], ["Al", 0.1281, 0.182, 0.6401], ["O", 0.685, 0.236, 0.8429], ["O", 0.8165, 0.0019, 0.9595], ["O", 0.4731, 0.2463, 0.5543], ["O", 0.2077, 0.1243, 0.5984], ["O", 0.3741, 0.8755, 0.9853], ["O", 0.912, 0.0573, 0.8097], ["O", 0.2238, 0.1883, 0.6825], ["O", 0.4455, 0.6616, 0.608], ["Ca", 0.047, 0.8502, 0.6593], ["Al", 0.1524, 0.405, 0.587], ["O", 0.1828, 0.1655, 0.825], ["O", 0.6389, 0.6208, 0.5473], ["O", 0.1233, 0.6315, 0.9905], ["O", 0.5221, 0.3048, 0.9484], ["O", 0.3908, 0.9935, 0.8012], ["Ca", 0.5907, 0.4704, 0.9092], ["Al", 0.7595, 0.508, 0.7359], ["O", 0.0071, 0.0987, 0.5363], ["O", 0.2791, 0.0964, 0.5218], ["O", 0.7065, 0.7486, 0.4594], ["O", 0.7958, 0.0442, 0.8794], ["Al", 0.2347, 0.0303, 0.8016], ["Al", 0.1274, 0.5796, 0.8414], ["Al", 0.7194, 0.9141, 0.857], ["O", 0.2158, 0.2648, 0.9107], ["O", 0.4593, 0.7769, 0.5307], ["Al", 0.0456, 0.0939, 0.8418], ["O", 0.3773, 0.3739, 0.4301], ["O", 0.5638, 0.6449, 0.8737], ["O", 0.3875, 0.7245, 0.7489], ["O", 0.9881, 0.7934, 0.9524], ["Al", 0.0462, 0.6179, 0.7124], ["O", 0.517, 0.7163, 0.9519], ["O", 0.7934, 0.2438, 0.46], ["Al", 0.9084, 0.0811, 0.691], ["Ca", 0.6836, 0.2059, 0.5221], ["Ca", 0.1716, 0.8608, 0.8932], ["O", 0.5138, 0.4235, 0.8324], ["Al", 0.1532, 0.1517, 0.5494], ["O", 0.3037, 0.4128, 0.61], ["Al", 0.4426, 0.3885, 0.5798], ["Ca", 0.3504, 0.9158, 0.7184], ["O", 0.1978, 0.5519, 0.7143], ["O", 0.6243, 0.1223, 0.984], ["Al", 0.4741, 0.6341, 0.5546], ["O", 0.617, 0.1239, 0.4272], ["O", 0.7511, 0.0035, 0.5398], ["O", 0.7519, 0.5105, 0.9559], ["O", 0.594, 0.9085, 0.8922]]}, "structure_after_r2scan": {"lattice_angstrom": [[10.88, 0.0, 0.0], [0.0, 10.88, 0.0], [0.0, 0.0, 32.906]], "sites_fractional": [["Si", 0.983, 0.9753, 0.4106], ["Si", 0.2712, 0.2764, 0.411], ["Si", 0.0173, 0.512, 0.4148], ["Si", 0.2231, 0.7219, 0.4149], ["Si", 0.5161, 0.0206, 0.4118], ["Si", 0.7312, 0.2176, 0.4158], ["Si", 0.4854, 0.4779, 0.4147], ["Si", 0.7644, 0.7736, 0.4139], ["Si", 0.1256, 0.3792, 0.3711], ["Si", 0.3754, 0.1287, 0.3711], ["Si", 0.1253, 0.8664, 0.3714], ["Si", 0.3725, 0.6194, 0.3739], ["Si", 0.6275, 0.3683, 0.3747], ["Si", 0.8744, 0.1217, 0.3721], ["Si", 0.6233, 0.8766, 0.3715], ["Si", 0.871, 0.622, 0.3751], ["Si", 0.9996, 0.2494, 0.3312], ["Si", 0.2493, 0.9987, 0.3312], ["Si", 0.9957, 0.7453, 0.3308], ["Si", 0.2504, 0.5015, 0.3297], ["Si", 0.5024, 0.2512, 0.3302], ["Si", 0.75, 0.999, 0.3298], ["Si", 0.4972, 0.7475, 0.3317], ["Si", 0.7482, 0.4972, 0.3322], ["Si", 0.125, 0.125, 0.2893], ["Si", 0.375, 0.375, 0.2893], ["Si", 0.125, 0.625, 0.2893], ["Si", 0.375, 0.875, 0.2893], ["Si", 0.625, 0.125, 0.2893], ["Si", 0.875, 0.375, 0.2893], ["Si", 0.625, 0.625, 0.2893], ["Si", 0.875, 0.875, 0.2893], ["Si", 0.0, 0.0, 0.248], ["Si", 0.25, 0.25, 0.248], ["Si", 0.0, 0.5, 0.248], ["Si", 0.25, 0.75, 0.248], ["Si", 0.5, 0.0, 0.248], ["Si", 0.75, 0.25, 0.248], ["Si", 0.5, 0.5, 0.248], ["Si", 0.75, 0.75, 0.248], ["Si", 0.125, 0.375, 0.2066], ["Si", 0.375, 0.125, 0.2066], ["Si", 0.125, 0.875, 0.2066], ["Si", 0.375, 0.625, 0.2066], ["Si", 0.625, 0.375, 0.2066], ["Si", 0.875, 0.125, 0.2066], ["Si", 0.625, 0.875, 0.2066], ["Si", 0.875, 0.625, 0.2066], ["Si", 0.0, 0.25, 0.1653], ["Si", 0.25, 0.0, 0.1653], ["Si", 0.0, 0.75, 0.1653], ["Si", 0.25, 0.5, 0.1653], ["Si", 0.5, 0.25, 0.1653], ["Si", 0.75, 0.0, 0.1653], ["Si", 0.5, 0.75, 0.1653], ["Si", 0.75, 0.5, 0.1653], ["Si", 0.125, 0.125, 0.124], ["Si", 0.375, 0.375, 0.124], ["Si", 0.125, 0.625, 0.124], ["Si", 0.375, 0.875, 0.124], ["Si", 0.625, 0.125, 0.124], ["Si", 0.875, 0.375, 0.124], ["Si", 0.625, 0.625, 0.124], ["Si", 0.875, 0.875, 0.124], ["Si", 0.0005, 0.9996, 0.0826], ["Si", 0.2535, 0.2485, 0.0814], ["Si", 0.0002, 0.5014, 0.0824], ["Si", 0.2486, 0.7517, 0.0824], ["Si", 0.5005, 0.0016, 0.0804], ["Si", 0.7475, 0.2525, 0.0856], ["Si", 0.5001, 0.5005, 0.0821], ["Si", 0.7491, 0.7513, 0.0812], ["Si", 0.1294, 0.3764, 0.0415], ["Si", 0.3792, 0.1316, 0.0367], ["Si", 0.1262, 0.8795, 0.0399], ["Si", 0.3752, 0.6255, 0.0408], ["Si", 0.6283, 0.3737, 0.0423], ["Si", 0.8684, 0.1275, 0.0458], ["Si", 0.6282, 0.8762, 0.0377], ["Si", 0.8825, 0.6346, 0.04], ["Si", 0.9822, 0.2616, 0.0064], ["Si", 0.2712, 0.9815, 0.9983], ["Si", 0.0258, 0.7398, 0.9962], ["Si", 0.229, 0.5238, 0.9999], ["Si", 0.5313, 0.2372, 0.9964], ["Si", 0.7373, 0.0276, 0.0001], ["Si", 0.4751, 0.772, 0.9995], ["Si", 0.7798, 0.4791, 0.0056], ["Ca", 0.6737, 0.9225, 0.6884], ["Ca", 0.9964, 0.9032, 0.7683], ["O", 0.9443, 0.2417, 0.8464], ["O", 0.4771, 0.4974, 0.704], ["Al", 0.5198, 0.6399, 0.7264], ["Ca", 0.879, 0.8649, 0.4972], ["O", 0.9319, 0.5258, 0.7334], ["O", 0.0701, 0.3255, 0.6254], ["O", 0.6108, 0.9676, 0.8212], ["Al", 0.7124, 0.4867, 0.5707], ["O", 0.2399, 0.4757, 0.8695], ["Ca", 0.6589, 0.2618, 0.7116], ["O", 0.7431, 0.4412, 0.688], ["O", 0.5316, 0.9768, 0.7312], ["O", 0.0126, 0.4192, 0.914], ["O", 0.9869, 0.1733, 0.7238], ["Ca", 0.398, 0.5869, 0.8329], ["Al", 0.4511, 0.7908, 0.6397], ["Ca", 0.5999, 0.5476, 0.6522], ["O", 0.4089, 0.4885, 0.5405], ["O", 0.7569, 0.3877, 0.5326], ["O", 0.5286, 0.9148, 0.6173], ["O", 0.4387, 0.1123, 0.8743], ["Al", 0.5007, 0.7691, 0.9034], ["Al", 0.6159, 0.3153, 0.8021], ["O", 0.4542, 0.9609, 0.4511], ["Al", 0.5322, 0.0404, 0.7793], ["Ca", 0.6936, 0.5792, 0.8342], ["O", 0.5488, 0.5431, 0.453], ["O", 0.1667, 0.3272, 0.5402], ["O", 0.553, 0.1998, 0.7703], ["O", 0.5924, 0.4227, 0.6009], ["O", 0.7398, 0.3805, 0.7716], ["Ca", 0.997, 0.2277, 0.4749], ["Ca", 0.7517, 0.5398, 0.4852], ["Ca", 0.3097, 0.3715, 0.7041], ["Ca", 0.3323, 0.271, 0.8513], ["O", 0.0966, 0.5547, 0.5796], ["O", 0.8763, 0.8734, 0.4242], ["Ca", 0.915, 0.0141, 0.5832], ["Ca", 0.6087, 0.1597, 0.9068], ["Ca", 0.4864, 0.7557, 0.4665], ["Al", 0.1806, 0.4153, 0.9155], ["Ca", 0.9207, 0.455, 0.6517], ["Ca", 0.3952, 0.0569, 0.5785], ["O", 0.1208, 0.6163, 0.4306], ["O", 0.5473, 0.7395, 0.682], ["O", 0.6631, 0.6204, 0.7523], ["O", 0.7539, 0.1152, 0.6801], ["Al", 0.8436, 0.3944, 0.9318], ["O", 0.219, 0.0176, 0.9535], ["O", 0.3741, 0.8316, 0.8753], ["Al", 0.8126, 0.145, 0.8382], ["Ca", 0.9006, 0.6771, 0.9023], ["O", 0.2987, 0.8094, 0.6579], ["O", 0.9005, 0.9192, 0.705], ["O", 0.031, 0.6367, 0.6608], ["Ca", 0.3499, 0.299, 0.5029], ["Ca", 0.6357, 0.8364, 0.5632], ["O", 0.8094, 0.2399, 0.9244], ["O", 0.2722, 0.7797, 0.4567], ["O", 0.2736, 0.4772, 0.9553], ["Ca", 0.0007, 0.3445, 0.7717], ["O", 0.7787, 0.763, 0.8549], ["O", 0.2203, 0.606, 0.8007], ["O", 0.9332, 0.6686, 0.5238], ["O", 0.8331, 0.5555, 0.5996], ["O", 0.8101, 0.4675, 0.8822], ["Al", 0.882, 0.0944, 0.9235], ["Al", 0.4618, 0.9654, 0.8556], ["O", 0.0317, 0.0666, 0.8982], ["O", 0.1908, 0.2982, 0.7523], ["O", 0.2087, 0.2213, 0.4516], ["O", 0.022, 0.1836, 0.9663], ["Al", 0.9436, 0.3934, 0.8637], ["O", 0.033, 0.0172, 0.4547], ["O", 0.0807, 0.6839, 0.8737], ["Al", 0.1391, 0.14, 0.9322], ["O", 0.1126, 0.7471, 0.7375], ["O", 0.0014, 0.0692, 0.6457], ["O", 0.8887, 0.3759, 0.9892], ["O", 0.9543, 0.8101, 0.5955], ["O", 0.0081, 0.4769, 0.8252], ["Ca", 0.2436, 0.6118, 0.6392], ["O", 0.1882, 0.0189, 0.7504], ["Al", 0.2424, 0.6516, 0.7519], ["O", 0.9745, 0.4522, 0.4579], ["O", 0.1227, 0.9407, 0.8297], ["Ca", 0.0924, 0.5552, 0.5066], ["Al", 0.1495, 0.1635, 0.7281], ["Ca", 0.2494, 0.9955, 0.4654], ["Al", 0.9519, 0.6549, 0.5784], ["Al", 0.1252, 0.1758, 0.6391], ["O", 0.6834, 0.2324, 0.8412], ["O", 0.8178, 0.9975, 0.9604], ["O", 0.4749, 0.2398, 0.5562], ["O", 0.2039, 0.1197, 0.597], ["O", 0.3734, 0.876, 0.9874], ["O", 0.9094, 0.0491, 0.8095], ["O", 0.2236, 0.1766, 0.6809], ["O", 0.4486, 0.6573, 0.6084], ["Ca", 0.0447, 0.8463, 0.6579], ["Al", 0.1608, 0.4024, 0.5884], ["O", 0.1782, 0.1631, 0.8252], ["O", 0.6425, 0.6179, 0.5481], ["O", 0.1265, 0.6284, 0.9903], ["O", 0.5117, 0.3036, 0.953], ["O", 0.3883, 0.993, 0.8036], ["Ca", 0.5277, 0.5055, 0.937], ["Al", 0.7677, 0.5041, 0.7369], ["O", 0.0077, 0.1206, 0.5348], ["O", 0.281, 0.0968, 0.5214], ["O", 0.7193, 0.7444, 0.46], ["O", 0.7904, 0.0385, 0.8798], ["Al", 0.232, 0.0274, 0.8023], ["Al", 0.1292, 0.5695, 0.8417], ["Al", 0.7115, 0.9052, 0.8598], ["O", 0.2178, 0.2606, 0.9119], ["O", 0.4617, 0.7732, 0.5316], ["Al", 0.0413, 0.0897, 0.8422], ["O", 0.3791, 0.3732, 0.4305], ["O", 0.5394, 0.6287, 0.8807], ["O", 0.3928, 0.708, 0.7514], ["O", 0.9895, 0.7862, 0.952], ["Al", 0.0506, 0.6144, 0.7124], ["O", 0.5086, 0.7135, 0.9549], ["O", 0.7905, 0.2463, 0.4597], ["Al", 0.9055, 0.0764, 0.6903], ["Ca", 0.6937, 0.1979, 0.5221], ["Ca", 0.1636, 0.8552, 0.8931], ["O", 0.5168, 0.4252, 0.8224], ["Al", 0.1564, 0.1597, 0.5479], ["O", 0.3104, 0.4093, 0.6122], ["Al", 0.4468, 0.3834, 0.5808], ["Ca", 0.3464, 0.8993, 0.7205], ["O", 0.2021, 0.5463, 0.7122], ["O", 0.6244, 0.1204, 0.9847], ["Al", 0.4773, 0.6295, 0.5548], ["O", 0.618, 0.1224, 0.4275], ["O", 0.7566, 0.9861, 0.5384], ["O", 0.739, 0.5051, 0.9578], ["O", 0.5859, 0.9035, 0.8946]]}, "definitions": "The barrier for holes is the channel's valence edge less the insulator's, and that for electrons is the insulator's conduction edge less the channel's. By our own rule, the glass's valence edge passes over one filled level for every 20 anions, which in oxides usually puts it 0.2 to 0.7 eV under the highest, and with nitrogen can put it further. Its conduction edge passes over up to as many empty levels that are spread over fewer than ten atoms.", "run_times": ["r²SCAN and HSE06 on the channel's crystal in our DFT code (8 atoms): 26 s on 16 vCPUs (Intel Xeon).", "melt, quench and vibrations of the glass with PET-MAD, 6 runs (117 atoms): 2,950 to 3,845 s each on 4 vCPUs (AMD EPYC).", "r²SCAN relaxation of the glass in our DFT code, 6 runs (117 atoms): 93 to 807 s each on 16 vCPUs (AMD EPYC, Intel Xeon).", "levels of the glass in our DFT code, once with HSE06 and twice with dielectric-dependent PBE0, 6 runs (117 atoms): 237 to 385 s each on 16 vCPUs (AMD EPYC, Intel Xeon).", "melt and quench of the insulator on the channel with PET-MAD, 10 runs (230 atoms): 615 to 1,868 s each on 16 vCPUs (AMD EPYC, Intel Xeon).", "r²SCAN relaxation of the stack in our DFT code, 10 runs (230 atoms): 117 to 334 s each on 16 vCPUs (AMD EPYC, Intel Xeon)."]}